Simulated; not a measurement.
{"formula": "Sr3PtZn3", "space_group": "C2/m", "property": "electric field gradients and quadrupole couplings", "method": {"name": "r²SCAN", "program": "dft", "known_error": "These runs use's own PAW data, which differ from the ground state's."}, "notes": ["The gradients are for atoms at rest. Vzz is the tensor's principal value of largest size. A coupling is the size of eQVzz/h, for the isotope's tabulated quadrupole moment Q (Stone, IAEA, INDC(NDS)-0833, 2021). A site's number counts its element's sites in the structure's order.", "Spin–orbit coupling is left out, which can move the gradients at and beside Pt. In our tests it moved some heavy elements' by next to nothing, and Bi's in Bi₂Se₃ by over half.", "We haven't compared a gradient at Pt with measurement, so the known error doesn't cover it."], "structure": {"cell": {"a": 11.467, "b": 4.458, "c": 15.694, "beta": 108}, "sites": [["Sr", "4i", 0.0237, 0, 0.3897], ["Sr", "4i", 0.1091, 0, 0.9211], ["Sr", "4i", 0.2508, 0, 0.242], ["Pt", "4i", 0.2694, 0, 0.6145], ["Zn", "4i", 0.3209, 0, 0.4627], ["Zn", "4i", 0.408, 0, 0.9211], ["Zn", "4i", 0.4474, 0, 0.764]], "relaxed_in": "r²SCAN", "starting_structure": "a calculated one from the Alexandria database"}, "values": {"sites": {"Sr1": {"Vzz_1e21_V_per_m2": 4.48, "asymmetry": 0.74, "isotope": "87Sr", "quadrupole_coupling_size_MHz": 33.0, "highest_NQR_line_MHz": 5.25}, "Sr2": {"Vzz_1e21_V_per_m2": 1.97, "asymmetry": 0.79, "isotope": "87Sr", "quadrupole_coupling_size_MHz": 14.5, "highest_NQR_line_MHz": 2.3}, "Sr3": {"Vzz_1e21_V_per_m2": 4.17, "asymmetry": 0.07, "isotope": "87Sr", "quadrupole_coupling_size_MHz": 30.7, "highest_NQR_line_MHz": 5.12}, "Pt": {"Vzz_1e21_V_per_m2": -10.9, "asymmetry": 0.67, "Vzz_axis": "towards a neighbouring Zn"}, "Zn1": {"Vzz_1e21_V_per_m2": 4.31, "asymmetry": 0.71, "isotope": "67Zn", "quadrupole_coupling_size_MHz": 12.7, "highest_NQR_line_MHz": 3.53}, "Zn2": {"Vzz_1e21_V_per_m2": -5.98, "asymmetry": 0.5, "isotope": "67Zn", "quadrupole_coupling_size_MHz": 17.6, "highest_NQR_line_MHz": 5.07}, "Zn3": {"Vzz_1e21_V_per_m2": -7.06, "asymmetry": 0.66, "isotope": "67Zn", "quadrupole_coupling_size_MHz": 20.8, "highest_NQR_line_MHz": 5.83}}}, "ground_state": {"method": "r²SCAN", "program": "dft", "energy_above_hull_meV_per_atom": 21, "magnetic_order": "none"}, "notes_on_the_results": {"notes": ["By Löwdin's projections in the DFT code, Pt's d orbitals hold 9.30 electrons, and dxy + dx²−y² − (dxz + dyz)/2 − dz² is +0.01, with z along the axis of Vzz. These counts move charge from anions to cations, so they compare only between sites with like neighbours, and to about 0.03 electron. A positive imbalance makes Vzz more positive, but uneven p orbitals, which aren't counted, often outweigh it.", "The gradient at Pt is what is left of large parts that cancel.", "At Sr1, Sr2, Sr3, Zn1, Zn2 and Zn3, a coarser mesh of k-points may change the gradient by up to a quarter, or by 0.04 × 10²¹ V/m² where it is small."]}, "run_times": {"this_property": ["r²SCAN single point with electric field gradients (14 atoms, 540 k-points): 37 s on 16 vCPUs (Intel Xeon).", "r²SCAN single point with electric field gradients on a coarser k-mesh as a check (14 atoms, 288 k-points): 78 s on 4 vCPUs (Intel Xeon).", "r²SCAN single point (14 atoms, 288 k-points): 34 s on 16 vCPUs (AMD EPYC).", "Together these used 24 vCPU-minutes."]}}